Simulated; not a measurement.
{"formula": "K3Cu2O4", "space_group": "Cmcm", "property": "effective masses", "method": {"name": "r²SCAN without spin–orbit coupling or phonons, as the bare bands' conductivity masses, averaged over each edge's carriers at 300 K", "program": "The DFT code and BoltzTraP2 26.3.1", "known_error": "We have no test on magnets or on bands as narrow as its holes', whose masses depend strongly on the functional, and whose real carriers often hop as small polarons."}, "notes": ["A carrier's mass is the harmonic mean over directions.", "The distance to the next band is the least at one k-point, among the states within 0.1 eV of the edge.", "The moments are held in their order, which a real crystal may have lost at 300 K. Another order, even of nearly the same energy, can halve or double a heavy mass.", "Values are capped at 50 mₑ. A heavier mass is only rough, and the interpolation's noise can make it far too light.", "The remaining notes are on the crystal's structure and ground state.", "r²SCAN can choose the wrong magnetic order, or give one to a crystal that really has none."], "caution": "Some of these results are doubtful; see the notes after them.", "values": {"electron_mass_mₑ": 2.0, "electron_masses_by_direction_mₑ": {"along c": 1.1, "along a": 1.9, "along b": "over 50"}, "electron_density_of_states_mass_mₑ": 5.2, "effective_density_of_conduction_states_at_300_K_per_cm3": 3e+20, "distance_to_the_next_conduction_band_of_its_spin_eV": 0.06, "hole_mass_mₑ": 14, "hole_masses_by_direction_mₑ": {"along c": 4.7, "along a": "over 50", "along b": "over 50"}, "hole_density_of_states_mass_mₑ": 19, "effective_density_of_valence_states_at_300_K_per_cm3": 2.2e+21, "distance_to_the_next_valence_band_of_its_spin_eV": 0.0}, "structure": {"cell": {"a": 6.084, "b": 8.984, "c": 10.823}, "sites": [["K", "4c", 0, 0.304, 0.25], ["K", "8f", 0, 0.3474, 0.5678], ["Cu", "4a", 0, 0, 0], ["Cu", "4c", 0, 0.9361, 0.25], ["O", "16h", 0.2047, 0.0641, 0.6128]], "relaxed_in": "r²SCAN", "starting_structure": "a calculated one from the Materials Project"}, "ground_state": {"method": "r²SCAN", "program": "dft", "energy_above_hull_meV_per_atom": 0, "magnetic_order": "antiferromagnetic"}, "notes_on_the_results": {"notes": ["Electrons: 1.08 mₑ along c, 1.85 along a and over 280 along b, with a harmonic mean of 2.04. Their density-of-states mass, with all bands and valleys, is 5.19 mₑ. At the edge's own wavevector, the next band of its spin lies 0.27 eV higher. Among the states within 0.1 eV of the edge, that vertical distance falls to about 0.06 eV.", "Holes: 4.73 mₑ along c, 370 along a and 390 along b, with a harmonic mean of 13.9. Their density-of-states mass, with all bands and valleys, is 19.5 mₑ. Two bands of one spin meet at the edge.", "The gap of these bands, 0.53 eV, is well under HSE06's, 2.14, but HSE06 can overstate the gaps of such compounds, so either may be the nearer.", "The real crystal may be a metal, without these band edges.", "The magnetic cell is twice as large as the crystal's primitive cell. That folds the bands, so the next band can be the same one, brought from another wavevector.", "The remaining notes are on the crystal's structure and ground state.", "Without a U, the gap in r²SCAN of a compound with moments on an open d shell can be several times too narrow."]}, "run_times": {"this_property": ["r²SCAN single point with band energies, 6 runs (36 atoms, 72 k-points, spin-polarised): from 68 s (bands at 36 k-points) to 3.8 min (bands at 320 k-points) on 16 vCPUs, summing to 16 min.", "BoltzTraP2, band interpolation and Boltzmann transport (36 atoms, 12 bands, 490 irreducible k-points): 6 s on 4 vCPUs (Intel Xeon).", "Together these used 4.3 vCPU-hours."]}}